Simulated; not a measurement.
{"formula": "CaCuO2", "space_group": "P2_1/m", "property": "effective masses", "method": {"name": "r²SCAN without spin–orbit coupling or phonons, as the bare bands' conductivity masses, averaged over each edge's carriers at 300 K", "program": "The DFT code and BoltzTraP2 26.3.1", "known_error": "We have no test on magnets, whose masses depend strongly on the functional."}, "notes": ["A carrier's mass is the harmonic mean over directions.", "The distance to the next band is the least at one k-point, among the states within 0.1 eV of the edge.", "The masses are averaged over magnetic domains.", "The moments are held in their order, which a real crystal may have lost at 300 K. Another order, even of nearly the same energy, can halve or double a heavy mass.", "The remaining notes are on the crystal's structure and ground state.", "r²SCAN can choose the wrong magnetic order, or give one to a crystal that really has none."], "caution": "Some of these results are doubtful; see the notes after them.", "values": {"electron_mass_mₑ": 2.3, "electron_masses_by_direction_mₑ": {"along b": 0.94, "at 10° from [101]": 5.2, "at 26° from [10−1]": 14}, "electron_density_of_states_mass_mₑ": 5.4, "effective_density_of_conduction_states_at_300_K_per_cm3": 3.1e+20, "distance_to_the_next_conduction_band_of_its_spin_eV": 0.04, "hole_mass_mₑ": 1.8, "hole_masses_by_direction_mₑ": {"along b": 0.65, "at 27° from [101]": 8.6, "at 8° from [10−1]": 26}, "hole_density_of_states_mass_mₑ": 6.5, "effective_density_of_valence_states_at_300_K_per_cm3": 4.1e+20, "distance_to_the_next_valence_band_of_its_spin_eV": 0.05}, "structure": {"cell": {"a": 3.478, "b": 4.422, "c": 6.667, "beta": 104.43}, "sites": [["Ca", "2e", 0.2438, 0.25, 0.3585], ["Cu", "2e", 0.2817, 0.25, 0.8676], ["O", "2e", 0.6559, 0.25, 0.1203], ["O", "2e", 0.8694, 0.25, 0.6241]], "relaxed_in": "r²SCAN", "starting_structure": "a calculated one from the Open Quantum Materials Database"}, "ground_state": {"method": "r²SCAN", "program": "dft", "energy_above_hull_meV_per_atom": 99, "magnetic_order": "antiferromagnetic"}, "notes_on_the_results": {"notes": ["The gap of these bands, 1.07 eV, is well under HSE06's, 3.02, but HSE06 can overstate the gaps of such compounds, so either may be the nearer.", "The magnetic cell is twice as large as the crystal's primitive cell. That folds the bands, so the next band can be the same one, brought from another wavevector.", "The remaining notes are on the crystal's structure and ground state.", "Another structure of this formula, one from the Materials Project in space group P4/mmm, lies 91 meV per atom below the crystal.", "In its magnetic order, a distortion strains the crystal by up to 0.2% and shifts atoms by up to 0.03 Å, which is averaged out in the structure that is given.", "Without a U, the gap in r²SCAN of a compound with moments on an open d shell can be several times too narrow."]}, "run_times": {"this_property": ["r²SCAN single point with band energies, 6 runs (16 atoms, 210 k-points, spin-polarised): from 17 s (bands at 2 k-points) to 63 s (bands at 299 k-points) on 16 vCPUs (AMD EPYC), summing to 4.6 min.", "BoltzTraP2, band interpolation and Boltzmann transport (16 atoms, 14 bands, 671 irreducible k-points): 17 s on 4 vCPUs (AMD EPYC).", "Together these used 74 vCPU-minutes."]}}